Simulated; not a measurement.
{"formula": "Ca2Ni3ZnP4", "space_group": "P-4m2", "property": "plasma frequency and Fermi velocity", "method": {"name": "r²SCAN", "program": "The DFT code and BoltzTraP2 26.3.1", "known_error": "In our tests on 28 metals, its plasma frequencies missed the measured ones by 13% in the median and were mostly too high, most of all in the magnets Fe and FeSn, at 1.7 and 2.6 times the measured."}, "notes": ["BoltzTraP2 interpolated the bands from 324 irreducible k-points. The sums over the Fermi surface are at 300 K, without spin–orbit coupling. The plasma frequency is Drude's, unscreened. All electrons are taken to have one mean free path λ, which isn't calculated. Correlations that make electrons heavier are left out."], "structure": {"cell": {"a": 3.978, "c": 9.456}, "sites": [["Ca", "2g", 0, 0.5, 0.2604], ["Ni", "1a", 0, 0, 0], ["Ni", "2g", 0, 0.5, 0.6137], ["Zn", "1b", 0.5, 0.5, 0], ["P", "1c", 0.5, 0.5, 0.5], ["P", "1d", 0, 0, 0.5], ["P", "2g", 0, 0.5, 0.8557]], "relaxed_in": "r²SCAN", "starting_structure": "a calculated one from the Alexandria database"}, "values": {"plasma_frequency_eV": 3.71, "rms_fermi_velocity_1e5_m_per_s": 5.13, "resistivity_times_mean_free_path_1e-16_ohm_m2": 19.0, "lowest_plasma_frequency_eV": 2.4, "highest_plasma_frequency_eV": 4.22, "resistivity_times_mean_free_path_along_best_axis_1e-16_ohm_m2": 14.9, "resistivity_times_mean_free_path_along_worst_axis_1e-16_ohm_m2": 42.1}, "ground_state": {"method": "r²SCAN", "program": "dft", "energy_above_hull_meV_per_atom": 84, "magnetic_order": "none"}, "notes_on_the_results": {"notes": ["The plasma frequency is 4.22 eV in the ab plane and 2.40 along c, with a root mean square of 3.71. On their own k-mesh, these sums have 0.30 states per eV and atom at the Fermi level.", "The resistivity times λ is 14.9 × 10⁻¹⁶ Ω m² in the ab plane and 42.1 along c, with a harmonic mean of 19.0."]}, "run_times": {"this_property": ["r²SCAN single point with band energies (10 atoms, 294 k-points, bands at 60 k-points): 18 s on 4 vCPUs (AMD EPYC).", "r²SCAN single point with band energies, 4 runs (10 atoms, 294 k-points): from 14 s (bands at 324 k-points) to 24 s (bands at 320 k-points) on 16 vCPUs, summing to 68 s.", "BoltzTraP2, band interpolation and Boltzmann transport, 3 runs (10 atoms, 6 bands): from 3 s (60 irreducible k-points) to 5 s (324 irreducible k-points) on 4 vCPUs (AMD EPYC), summing to 11 s.", "Together these used 20 vCPU-minutes."]}}